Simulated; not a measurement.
{"formula": "Ga2SeS2", "space_group": "I4_1md", "property": "dielectric response", "method": {"name": "r²SCAN perturbation theory for the field, and r²SCAN+rVV10 finite displacements for the vibrations, at 0 K", "program": "dft", "known_error": "In our tests against measurements, in r²SCAN, electronic permittivities of main-group and closed-shell compounds were typically 4% too high (65 crystals), and static ones under 20 were 4% off (85, mostly measured at room temperature)."}, "notes": ["The indices and the reflectance, at normal incidence, hold well below the gap and above the vibrations, and the polarisability is by Clausius and Mossotti's relation. A single permittivity is a mean over directions, and the single index and the reflectance follow from the mean electronic permittivity. The principal indices are listed lowest first, and the birefringence is their spread.", "Tensors have x along a and y in the plane of a and b, and a Born tensor is that of the atom at its site's listed position, with a row for each direction of the field.", "The listed frequencies are harmonic, at Γ and transverse, with each degenerate set given once. Stability away from Γ wasn't calculated.", "The static permittivity is for a cell that keeps its shape, so it leaves out any part from a piezoelectric strain.", "The remaining notes are on the crystal's structure and ground state.", "The gap in r²SCAN+rVV10 is typically 20 to 30% too narrow, by our tests."], "structure": {"cell": {"a": 6.854, "c": 10.354}, "sites": [["Ga", "8b", 0, 0.2292, 0], ["Se", "4a", 0, 0, 0.6108], ["S", "8b", 0, 0.252, 0.2198]], "relaxed_in": "r²SCAN+rVV10", "starting_structure": "a calculated one from the Open Quantum Materials Database"}, "values": {"static_permittivity": 7.63, "electronic_permittivity": 5.1, "ionic_permittivity": 2.54, "refractive_index": 2.26, "principal_refractive_indices": [2.212, 2.28, 2.28], "birefringence": 0.068, "reflectance_below_the_gap": 0.149, "electronic_polarisability_Å3_per_formula_unit": 16.8, "static_permittivity_tensor": [[8.1, 0, 0], [0, 8.1, 0], [0, 0, 6.71]], "electronic_permittivity_tensor": [[5.2, 0, 0], [0, 5.2, 0], [0, 0, 4.9]], "born_charges_e": [{"site": "Ga", "mean": 2.4, "tensor": [[1.61, 0, 0], [0, 3.36, 0.23], [0, 0.73, 2.23]]}, {"site": "Se", "mean": -1.35, "tensor": [[-2.41, 0, 0], [0, -0.63, 0], [0, 0, -1.02]]}, {"site": "S", "mean": -1.72, "tensor": [[-1.95, 0, 0], [0, -1.5, -0.55], [0, -0.56, -1.72]]}], "infrared_active_frequencies_cm-1": [61, 75, 119, 146, 243, 253, 273, 326, 339, 347, 370], "permittivity_that_each_adds": [0.22, 0.12, 0.1, 0.2, 0.02, 0.26, 1.03, 0.2, 0.34, 0.0, 0.04], "other_optical_frequencies_cm-1": [67, 94, 118, 219, 257, 262, 282, 337, 402], "highest_polar_longitudinal_frequency_cm-1": 386}, "ground_state": {"method": "r²SCAN+rVV10", "program": "dft", "energy_above_hull_meV_per_atom": 9, "magnetic_order": "none"}, "notes_on_the_results": {"notes": ["Of the 2.54 that the ions add to the mean permittivity, 1.03 comes from the vibration at 273 cm⁻¹ (kinetic energy 73% S and 27% Ga), 0.34 from that at 339 cm⁻¹ (78% S and 22% Ga) and 0.26 from that at 253 cm⁻¹ (59% Se, 29% Ga and 13% S). The lowest vibration that adds 0.1 or more is at 61 cm⁻¹ (85% Se and 10% Ga), and adds 0.22. The polar vibrations' mean frequency, weighted by what each adds and taken over inverse squares, is 146 cm⁻¹.", "The lowest optical vibration's kinetic energy is 85% Se and 10% Ga, and the highest one's 87% S and 12% Ga."]}, "run_times": {"this_property": ["r²SCAN+rVV10 finite-difference Γ-point phonons with their ground state (10 atoms, 75 k-points): 51 s on 16 vCPUs (AMD EPYC).", "r²SCAN DFPT permittivity and Born charges with their ground state (10 atoms, 75 k-points, further k-points of its own for the field's response): 14 s on 16 vCPUs (AMD EPYC).", "Together these used 17 vCPU-minutes."]}}